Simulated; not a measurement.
{"formula": "C13H14O7", "space_group": "C2/c", "property": "Bader charges", "method": {"name": "r²SCAN+rVV10, with Bader's analysis of the density", "program": "our DFT code", "known_error": "In our tests on over 100 crystals, our DFT code's and VASP's mean charges of an element differed by 0.01 e in the median, and by about 0.3 e at most, in perchlorates, where our DFT code's match a calculation with all the electrons."}, "notes": ["Sites are numbered by element in the order of the structure's list, and are given only where an element's atoms differ by 0.05 e or more.", "A Bader charge is not an oxidation state: in a salt it's usually smaller, and in an alloy it also counts how the atoms share the space.", "Our own script averages the atoms' charges, and gives any maximum of the density on a bond between two like atoms of a non-metal or metalloid to those atoms.", "The remaining notes are on the crystal's structure and ground state.", "In a crystal of molecules, the gap in r²SCAN+rVV10 was typically 35 to 45% narrower than by G₀W₀ in our tests."], "values": {"mean_charges_e": {"C": 0.23, "H": 0.4, "O": -1.23}, "charges_of_unlike_sites_e": {"C1": 0.84, "C2": -0.03, "C3": -0.01, "C4": -0.01, "C5": 0.56, "C6": 0.58, "C7": 0.01, "H1": 0.1, "H2": 0.06, "H3": 0.65, "H4": 0.62, "H5": 0.66, "H6": 0.64, "H7": 0.08}, "mean_basin_volumes_Å3": {"C": 9.6, "H": 3.5, "O": 16.5}}, "structure": {"cell": {"a": 14.494, "b": 7.643, "c": 10.748, "beta": 98.6}, "sites": [["C", "4e", 0, 0.0751, 0.25], ["C", "8f", 0.035, 0.1911, 0.8869], ["C", "8f", 0.0527, 0.0163, 0.8563], ["C", "8f", 0.0859, 0.2755, 0.9872], ["C", "8f", 0.1216, 0.0747, 0.4399], ["C", "8f", 0.158, 0.1857, 0.0629], ["C", "8f", 0.175, 0.0105, 0.0397], ["H", "8f", 0.0234, 0.2594, 0.6658], ["H", "8f", 0.0687, 0.408, 0.0109], ["H", "8f", 0.0866, 0.286, 0.3563], ["H", "8f", 0.1659, 0.3562, 0.5843], ["H", "8f", 0.1939, 0.3929, 0.1636], ["H", "8f", 0.2105, 0.3414, 0.726], ["H", "8f", 0.2294, 0.0603, 0.5993], ["O", "4e", 0, 0.242, 0.25], ["O", "8f", 0.1371, 0.2471, 0.4248], ["O", "8f", 0.1671, 0.4102, 0.6666], ["O", "8f", 0.2098, 0.2641, 0.1609]], "relaxed_in": "r²SCAN+rVV10", "starting_structure": "a measured one from the Crystallography Open Database"}, "ground_state": {"method": "r²SCAN+rVV10", "program": "our DFT code", "energy_above_hull_meV_per_atom": 173, "magnetic_order": "none"}, "notes_on_the_results": {"notes": ["The remaining notes are on the crystal's structure and ground state.", "Its volume ends 8% smaller than in the measured structure from which it began. The calculation leaves out thermal and zero-point expansion."]}, "run_times": {"this_property": ["Our DFT code, r²SCAN+rVV10 single point with Bader charges (68 atoms, 72 k-points): 42 s on 16 vCPUs (Intel Xeon)."]}}